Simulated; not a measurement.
{"formula": "Li2CaUCl8", "space_group": "P-1", "property": "effective masses", "method": {"name": "r²SCAN+U without spin–orbit coupling or phonons, as the bare bands' conductivity masses, averaged over each edge's carriers at 300 K", "program": "The DFT code and BoltzTraP2 26.3.1"}, "notes": ["A carrier's mass is the harmonic mean over directions.", "The distance to the next band is the least at one k-point, among the states within 0.1 eV of the edge.", "A density-of-states mass is that of one band with both spins which would hold as many carriers.", "The moments are held in their order, which a real crystal may have lost at 300 K. Another order, even of nearly the same energy, can halve or double a heavy mass.", "Values are capped at 50 mₑ. A heavier mass is only rough, and the interpolation's noise can make it far too light.", "These masses can depend strongly on the U, and with the same U two codes differed by a quarter in one of our tests. Real carriers in such a crystal may hop as small polarons, which are left out.", "In reality an actinide's 5f bands are much changed by spin–orbit coupling and by correlation, which are left out, so the figures for any edge that is made of them are only a rough guide.", "Coordinates of k are in the reciprocal axes of the conventional cell.", "The remaining notes are on the crystal's structure and ground state.", "The ground state's moments on uranium are the spins alone, without the orbital moments that spin–orbit coupling brings. The real moments on uranium, and their order, may be quite different, or they may vanish.", "In our tests on UO₂, CeO₂ and CeF₃, the gap in r²SCAN+U was about 1 to 3 eV too narrow (against the measured gaps in Chen and Kaltsoyannis, J. Phys. Chem. C 126, 11426, 2022; Lukens et al., Chemical Science, 2023; and Itoh et al., Journal of Luminescence, 2009).", "With spin–orbit coupling a gap in r²SCAN+U is usually too narrow, so it needn't be nearer the real one than the gap without.", "r²SCAN+U can choose the wrong magnetic order, or give one to a crystal that really has none."], "caution": "Some of these results are doubtful; see the notes after them.", "values": {"electron_mass_mₑ": "over 50", "electron_masses_by_direction_mₑ": {"at 6° from b": "over 50", "at 9° from the normal to the ab plane": "over 50", "at 3° from the normal to the bc plane": "over 50"}, "electron_density_of_states_mass_mₑ": 15, "effective_density_of_conduction_states_at_300_K_per_cm3": 1.4e+21, "conduction_bottom_at": "zone-boundary point k = (0, 0, 0.5)", "distance_to_the_next_conduction_band_of_its_spin_eV": 0.34, "distance_to_the_conduction_bottom_of_the_other_spin_eV": 0.97, "hole_mass_mₑ": 49, "hole_masses_by_direction_mₑ": {"at 10° from c": 26, "at 24° from [1−10]": "over 50", "at 14° from [110]": "over 50"}, "hole_density_of_states_mass_mₑ": 11, "effective_density_of_valence_states_at_300_K_per_cm3": 9.4e+20, "valence_top_at": "Γ", "distance_to_the_next_valence_band_of_its_spin_eV": 0.02, "distance_to_the_valence_top_of_the_other_spin_eV": 0.92}, "structure": {"cell": {"a": 6.485, "b": 6.608, "c": 8.297, "alpha": 73.74, "beta": 89.99, "gamma": 78.13}, "sites": [["Li", "2i", 0.4491, 0.3628, 0.1702], ["Ca", "1a", 0, 0, 0], ["U", "1b", 0, 0, 0.5], ["Cl", "2i", 0.1116, 0.2257, 0.687], ["Cl", "2i", 0.117, 0.2383, 0.2036], ["Cl", "2i", 0.3725, 0.7489, 0.557], ["Cl", "2i", 0.3826, 0.7374, 0.0529]], "relaxed_in": "r²SCAN+U (U = 1 eV on uranium)", "starting_structure": "a calculated one from the Alexandria database"}, "ground_state": {"method": "r²SCAN+U", "program": "dft", "energy_above_hull_meV_per_atom": 29, "magnetic_order": "ferromagnetic", "kind_of_order_is_decided_in_this_method": false}, "notes_on_the_results": {"notes": ["The conduction band comes within 0.02 eV of its bottom at Γ too.", "Electrons, whose edge lies at the zone-boundary point k = (0, 0, 0.5): 64 mₑ at 6° from b, 240 at 9° from the normal to the ab plane and 660 at 3° from the normal to the bc plane, with a harmonic mean of 140. Their band comes within 0.02 eV of that edge at Γ, where the gap counts as direct. Their density-of-states mass, that of one band with both spins which would hold as many carriers as all their valleys do, is 14.8 mₑ. At the edge's own wavevector, the next band of its spin lies 0.40 eV higher. Among the states within 0.1 eV of the edge, that vertical distance falls to about 0.34 eV. The other spin's edge lies about 0.97 eV higher.", "Holes, whose edge lies at Γ: 25.8 mₑ at 10° from c, 62 at 24° from [1−10] and 160 at 14° from [110], with a harmonic mean of 49.1. Their density-of-states mass, that of one band with both spins which would hold as many carriers as all their valleys do, is 11.2 mₑ. At the edge's own wavevector, the next band of its spin lies 0.10 eV lower. Among the states within 0.1 eV of the edge, that vertical distance falls to about 0.02 eV. The other spin's edge lies about 0.92 eV lower.", "The gap of these bands, 1.86 eV, is well under HSE06's, 3.28, so their edges may be other states than the real ones, or have other shapes.", "The remaining notes are on the crystal's structure and ground state.", "The magnetic order is undecided, since the lowest states are too close to rank with confidence."], "on_the_method": {"known_error": "We have no test on magnets or on bands as narrow as its electrons' and holes', whose masses depend strongly on the functional and the U, and whose real carriers often hop as small polarons."}}, "run_times": {"this_property": ["r²SCAN+U single point with band energies, 4 runs (12 atoms, 144 k-points, spin-polarised): from 70 s (bands at 40 k-points) to 2.5 min (bands at 320 k-points) on 16 vCPUs (Intel Xeon), summing to 7.2 min.", "BoltzTraP2, band interpolation and Boltzmann transport (12 atoms, 5 bands, 91 irreducible k-points): 3 s on 4 vCPUs (AMD EPYC).", "Together these used 1.9 vCPU-hours."]}}